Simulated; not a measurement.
{"formula": "SnS", "space_group": "P3m1", "property": "effective masses", "method": {"name": "r²SCAN+rVV10 without spin–orbit coupling or phonons, as the bare bands' conductivity masses, averaged over each edge's carriers at 300 K", "program": "The DFT code and BoltzTraP2 26.3.1"}, "notes": ["A carrier's mass is the harmonic mean over directions.", "The distance to the next band is the least at one k-point, among the states within 0.1 eV of the edge.", "Spin–orbit coupling on its heavy atoms can change the masses markedly."], "caution": "Some of these results are doubtful; see the notes after them.", "structure": {"cell": {"a": 3.754, "c": 4.534}, "sites": [["Sn", "1a", 0, 0, 0], ["S", "1b", "1/3", "2/3", 0.3229]], "relaxed_in": "r²SCAN+rVV10", "starting_structure": "a calculated one from the Alexandria database"}, "values": {"electron_mass_mₑ": 0.39, "electron_masses_by_direction_mₑ": {"in the ab plane": 0.36, "along c": 0.5}, "electron_density_of_states_mass_mₑ": 0.63, "effective_density_of_conduction_states_at_300_K_per_cm3": 1.3e+19, "conduction_bottom_at": "H", "distance_to_the_next_conduction_band_eV": 4.28, "hole_mass_mₑ": 0.49, "hole_masses_by_direction_mₑ": {"in the ab plane": 1.8, "along c": 0.2}, "hole_density_of_states_mass_mₑ": 1.3, "effective_density_of_valence_states_at_300_K_per_cm3": 3.5e+19, "valence_top_at": "A", "distance_to_the_next_valence_band_eV": 1.97}, "measured": ["Measured on SnS (Pnma): electron mass 0.45 m_e (density-of-states, approximate).", "Measured on SnS (orthorhombic, Pnma): electron mass 0.45 m_e (density-of-states).", "Measured on SnS (orthorhombic, Pnma): hole mass 0.95 m_e (density-of-states).", "Measured on SnS (orthorhombic, Pnma): hole mass 0.2 m_e (single crystal, in the basal plane, infrared free-carrier reflection)."], "ground_state": {"method": "r²SCAN+rVV10", "program": "dft", "energy_above_hull_meV_per_atom": 112, "magnetic_order": "none"}, "notes_on_the_results": {"notes": ["The gap of these bands, 0.35 eV, is well under HSE06's with spin–orbit coupling, 0.59, so a light band's mass is probably too light.", "The remaining notes are on the crystal's structure and ground state.", "The crystal lies 112 meV per atom above another structure of this formula, a measured one (COD 8104281) in space group Pnma.", "In r²SCAN+rVV10, a gap as narrow as this crystal's is often half the real one, or less."], "on_the_method": {"known_error": "These bands' gap is far from HSE06's, which our tests don't cover, and a light band's mass can then be off by a factor of two or more."}}, "run_times": {"this_property": ["r²SCAN+rVV10 single point with band energies, 6 runs (2 atoms, 448 k-points): from 6 s (bands at 1 k-point) to 12 s (bands at 320 k-points) on 4 vCPUs (Intel Xeon), summing to 52 s.", "BoltzTraP2, band interpolation and Boltzmann transport (2 atoms, 2 bands, 594 irreducible k-points): 7 s on 4 vCPUs (AMD EPYC).", "Together these used 3.9 vCPU-minutes."]}}